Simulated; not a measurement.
{"formula": "PtCu2Au", "space_group": "Fm-3m", "property": "plasma frequency and Fermi velocity", "method": {"name": "r²SCAN", "program": "The DFT code and BoltzTraP2 26.3.1", "known_error": "In our tests on 28 metals, its plasma frequencies missed the measured ones by 13% in the median and were mostly too high, most of all in the magnets Fe and FeSn, at 1.7 and 2.6 times the measured."}, "notes": ["BoltzTraP2 interpolated the bands from 328 irreducible k-points. The sums over the Fermi surface are at 300 K, without spin–orbit coupling. The plasma frequency is Drude's, unscreened. All electrons are taken to have one mean free path λ, which isn't calculated. Correlations that make electrons heavier are left out."], "values": {"plasma_frequency_eV": 6.57, "rms_fermi_velocity_1e5_m_per_s": 8.41, "resistivity_times_mean_free_path_1e-16_ohm_m2": 10.3}, "structure": {"cell": {"a": 6.055}, "sites": [["Pt", "4a", 0, 0, 0], ["Cu", "8c", 0.25, 0.25, 0.25], ["Au", "4b", 0.5, 0.5, 0.5]], "relaxed_in": "r²SCAN", "starting_structure": "a calculated one from the Alexandria database"}, "ground_state": {"method": "r²SCAN", "program": "dft", "energy_above_hull_meV_per_atom": 28, "magnetic_order": "none"}, "notes_on_the_results": {"notes": ["On their own k-mesh, these sums have 0.32 states per eV and atom at the Fermi level.", "The remaining notes are on the crystal's structure and ground state.", "The crystal lies 28 meV per atom above another structure of this formula, one from Alexandria in space group Cmmm."]}, "run_times": {"this_property": ["r²SCAN single point with band energies, 5 runs (4 atoms, 9×9×9 k-mesh): from 6 s (bands at 56 k-points) to 14 s (bands at 320 k-points) on 4 vCPUs (Intel Xeon), summing to 49 s.", "BoltzTraP2, band interpolation and Boltzmann transport, 3 runs (4 atoms, 3 bands): from 8 s (120 irreducible k-points) to 10 s (56 irreducible k-points) on 4 vCPUs (Intel Xeon), summing to 27 s.", "Together these used 5.1 vCPU-minutes."]}}